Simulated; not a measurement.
{"formula": "Y3AgIn", "space_group": "Cmcm", "property": "magnetic ground state among collinear orders", "method": {"name": "r²SCAN", "program": "dft", "known_error": "On metals with no moment on V to Ni or in an f shell in our tests, it told rightly whether a magnet has a net moment or is an antiferromagnet in 4 of 7, gave moments to 7 of 18 that have no magnetic order, and made weak magnets' moments several times too large. Its competing phases and elements may have used any of our builds. Put on one zero, their energies agreed within 0.13 meV per atom in nine of ten, but about one magnetic run in fifty ended in another state."}, "notes": ["The moments are spins alone, and a site's is that within a sphere whose radius is about 0.4 of its atom's shortest bond.", "A label such as Y1 counts that element's sites, in the structure's order.", "r²SCAN can give a metal moments that are too large, or that the real one lacks, and can choose the wrong order."], "caution": "Some of these results are doubtful; see the notes after them.", "values": {"magnetic_order": "antiferromagnetic", "kind_of_order_is_decided_in_this_method": false, "net_moment_μB_per_formula_unit": 0.0, "site_moments_μB": {"Y1": [0.34, -0.34], "Y3": [0.31, -0.31]}, "list_of_orders": [{"order": "parallel spins", "energy_meV_per_magnetic_atom": 0}, {"order": "the ground state's order (spins opposed in none of the Y1–Y1 pairs at 3.56 Å, none at 5.27 Å, none of the Y3–Y3 pairs at 5.27 Å and all of the Y1–Y3 pairs at 7.35 Å)", "energy_meV_per_magnetic_atom": 5.2}, {"order": "spins opposed in half of the Y3–Y3 pairs at 5.27 Å (0.3 μB on only half of the Y)", "energy_meV_per_magnetic_atom": 6.2}]}, "structure": {"cell": {"a": 5.309, "b": 19.225, "c": 5.304}, "sites": [["Y", "4c", 0, 0.061, 0.25], ["Y", "4c", 0, 0.2492, 0.25], ["Y", "4c", 0, 0.437, 0.25], ["Ag", "4c", 0, 0.6505, 0.25], ["In", "4c", 0, 0.8461, 0.25]], "relaxed_in": "r²SCAN", "starting_structure": "a calculated one from the Alexandria database"}, "ground_state": {"method": "r²SCAN", "program": "dft", "energy_above_hull_meV_per_atom": 42}, "notes_on_the_results": {"notes": ["By their coarse meshes of k-points, the list's energies can be several meV off.", "The magnetic order is undecided, since the lowest states are too close to rank with confidence. One of them has a net moment of 1.6 μB per formula unit, and the values are for another. Spins are parallel out to 6.41 Å, and opposed in all of the Y1–Y3 pairs at 7.23 Å and in none of the Y1–Y1 pairs at 7.50 Å. The spins form (010) layers 2.4 to 7.2 Å apart, two up and two down.", "This is the lowest state found from 25 collinear starts. The list's distances and energies, per magnetic atom, are from rougher runs with fewer k-points, on the structure relaxed from parallel spins. With the two compared states relaxed and with the full k-points, this state lies 1.3 meV per magnetic atom below parallel spins. The list leaves out further states, from +16.0 up. The atoms that count as magnetic here are 2/3 of the Y."]}}